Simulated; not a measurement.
{"formula": "CaTiBi3", "space_group": "Pbcm", "property": "orbital make-up of the electronic states", "method": {"name": "r²SCAN+rVV10, with Löwdin's projections of the states", "program": "our DFT code", "known_error": "In our tests on 61 crystals, our DFT code and VASP agreed within 0.05 eV on a centre and 1 point on a share nine times in ten, but another choice of orbitals often changes a share by 10 to 60% of itself, and typically moves a centre by 0.1 eV, or by 0.3 for an early metal's d and 0.7 for a metal's p."}, "notes": ["Our DFT code projects the states on free atoms' orbitals, made orthogonal by Löwdin's method, and our own script averages over energy, so counts and shares are approximate.", "A shell's centre is the mean energy of the middle 80% of its filled states, over all its element's atoms, and its marks are the means around their 10% and 90% points. Its count includes its share of the bonds, so a formally empty shell has one too.", "Energies are from the Fermi level, and states are counted down to −17 eV. A shell may have gaps between its marks, so its centre is a mean and needn't be a level. Weight in a distant band can pull a mark far out, and the centre too.", "Densities of states are of both spins, and are converged to about 5%, except beside narrow peaks and in dips. Those at the Fermi level are averaged over about 0.1 eV, so beside a steep edge they take in its tail.", "The rest of the states lies in shells that aren't named, such as most elements' outer s, or in no orbital, as between the atoms. Most metals' empty p shells aren't projected on, so their neighbours' counts and shares take in part of that weight.", "The empty d shell of Ca is projected on for the shares, and not for the counts.", "The d shell of Ca is wide enough to take in part of the neighbours' states, so its weight at the Fermi level can be too high.", "These states are calculated without spin–orbit coupling, which would split Bi 6p."], "caution": "The crystal's structure or ground state is in some doubt; see the notes after the results.", "values": {"filled_shells": {"Ti 3d": {"electrons_per_atom": 2.9, "centre_eV": -1.47, "lower_mark_eV": -4.5, "upper_mark_eV": -0.3}, "Bi 6s": {"electrons_per_atom": 1.8, "centre_eV": -10.76, "lower_mark_eV": -12.1, "upper_mark_eV": -7.6}, "Bi 6p": {"electrons_per_atom": 3.7, "centre_eV": -2.35, "lower_mark_eV": -4.7, "upper_mark_eV": -0.7}}, "states_at_the_fermi_level_per_eV_per_atom": 0.46, "mean_states_per_eV_per_atom_in_ranges_from_the_fermi_level": {"−1.5 to 0 eV": 0.73, "−0.3 to 0 eV": 0.6, "0 to 0.3 eV": 0.48, "0 to 1.5 eV": 0.66}, "shares_at_the_fermi_level_percent": {"Bi 6p": 47, "Ti 3d": 35, "Ca 3d": 12, "Bi 6s": 3, "the rest": 4}, "states_at_the_fermi_level_per_eV_per_atom_of_its_element": {"Ca 3d": 0.27, "Ti 3d": 0.81, "Bi 6s": 0.024, "Bi 6p": 0.36}}, "structure": {"cell": {"a": 13.657, "b": 6.459, "c": 6.369}, "sites": [["Ca", "4d", 0.1883, 0.0173, 0.25], ["Ti", "4c", 0.5936, 0.25, 0], ["Bi", "4c", 0.9944, 0.25, 0], ["Bi", "4d", 0.2747, 0.5099, 0.25], ["Bi", "4d", 0.4297, 0.1145, 0.25]], "relaxed_in": "r²SCAN+rVV10", "starting_structure": "a calculated one from the Alexandria database"}, "ground_state": {"method": "r²SCAN+rVV10", "program": "our DFT code", "energy_above_hull_meV_per_atom": 40, "magnetic_order": "antiferromagnetic"}, "notes_on_the_results": {"notes": ["Within 1.5 eV of the Fermi level the density of states, per eV and atom and averaged over about 0.1 eV, is highest (1.04) at the upper end of that range. Within 1.5 eV of the Fermi level it is lowest (0.40) at +0.55 eV.", "The remaining notes are on the crystal's structure and ground state.", "Only some starts reach its moments, and DFT often gives such a metal moments that the real one lacks, so this one's may not be real.", "Spin–orbit coupling takes the ground state's density of states at the Fermi level from 0.46 to 0.58 per eV per atom."]}, "run_times": {"this_property": ["Our DFT code, r²SCAN+rVV10 single point with density of states, 2 runs (20 atoms, 108 k-points, 550-point k-mesh for the density of states, spin-polarised): 9.5 to 10 min each on 16 vCPUs (Intel Xeon).", "Of these, the runs added for the analysis of the shells (methods run: r²SCAN+rVV10) used 2.5 vCPU-hours.", "Of these, the runs added for the analysis of the Fermi level (methods run: r²SCAN+rVV10) used 2.8 vCPU-hours.", "A calculation may also rest on runs that weren't added for it."]}}